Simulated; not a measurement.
{"step": "CH3OH* → CH3* + OH*", "face": "γ-TiAl(110)", "about": "Part of a network of reactions for the thermal atomic layer deposition of TiAl on itself. The slab was cut from the crystal at rev-vdW-DF2's lattice (a = 2.808, c = 4.064 Å), and is 8.4 Å thick, with its lowest 57% of atoms held and Al outermost. Its indices are those of the usual four-atom cell, whose a is √2 times that one. In rev-vdW-DF2 it had the lowest surface energy, by only 1 to 3%, of 8 endings of 5 low-index faces that aren't polar, each in its smallest cell, at chemical potentials midway between those of the film's equilibria with its two neighbouring solids. In rev-vdW-DF2's tests of this slab with Cl, CO and an adatom, a finer k-mesh than the energies' moved an energy of adsorption by up to 0.02 eV (1.3%), a wider cell (where the site was the same) by 0.02 eV (1.4%), and more held layers by 0.09 eV (6.0%), where the percentages are of those energies' mean size. The film is taken to be this form of the crystal, though it may grow in another, or be amorphous. The clean slab has no moment in rev-vdW-DF2, but r²SCAN+rVV10 has a magnetic state that is 5 meV an atom lower, which isn't used.", "method": "Plane-wave PAW DFT in our DFT code. rev-vdW-DF2 made the structures and vibrations, from starts that learned potentials proposed, and r²SCAN+rVV10, optB88-vdW and RPBE are single points on those structures. optB88-vdW is close kin to rev-vdW-DF2, so their agreement shows little, and RPBE has no dispersion, so it binds large fragments too weakly. A star marks what is adsorbed. Each fragment is alone in its cell on a clean face, where a film that grows is crowded and rough. Energies are electronic, with no zero-point energy unless they say so. The slab is Al48Ti36, with its lowest 48 atoms held, in a cell of 1.37 nm² by 25 Å, with a dipole correction. Its k-mesh is 2×2 shifted for structures and 3×3 for energies, which are extrapolated from a Gaussian smearing of 0.2 eV. Each energy had a search for lower electronic states. rev-vdW-DF2's also tested for a magnet, and the other methods have spin only where it found one. Wavenumbers are with the slab held still, so by the reduced mass the stretch of a bond to one of its atoms is too low, by up to about half where that atom is much the lighter. Reactants and products are each at their lowest found, and apart, from runs that aren't among those timed here. Free molecules and solids were relaxed in rev-vdW-DF2 too, in cells and meshes of their own, and each method has one cutoff for them and the slab. Atoms count as bonded within 1.22 times the sum of their covalent radii plus 0.1 Å, and hollows of different stacking aren't told apart.", "search": "The learned potential PET-MAD began 18 scans and 40 guesses with the bonds half made, and refined the lowest, which it also tried at 24 other places. Another learned potential climbed from 32 copies of the lowest tops. DFT tried 3 of the lowest paths, and a lower one may exist. Moves between sites and conformers are taken to be faster than the step. One calculator jumped between all these structures, which is the likely cause of any warning on its trajectory's energy.", "known_errors": ["Against 15 barriers of small molecules on Ru, Rh, Ir and NiAl, derived from measurements (three are those of functionals that match molecular beams, one of them RPBE), the mean absolute error was 0.41 eV (46% of the mean size) in rev-vdW-DF2, 0.50 (55%) in r²SCAN+rVV10, 0.35 (39%) in optB88-vdW and 0.16 (18%) in RPBE. On average rev-vdW-DF2 put the 7 from the gas 0.56 eV (77%) too low, the 5 splittings on the surface 0.29 eV (31%) too low and the 3 recombinations 0.28 eV (22%) too high. In rev-vdW-DF2, 29 differences between them of over 0.2 eV (0.87 on average) were 58% off, and 86% had the right sign. So rev-vdW-DF2 missed our pass mark (0.2 eV and 25%, with differences under 50% off and 85% right in sign). RPBE met it. Trends between faces are barely tested. No measured case had a halogen, a precursor or a large ligand, or was on Mo or a silicide.", "A random 162 steps were searched again on PET-MAD alone, about three times as hard and from another seed. In rev-vdW-DF2 its top was over 0.1 eV lower (about 14% of a typical barrier) in 24, and that much higher in 11. Only 10 of the lower ones were converged saddles that lead to the products, and those were at most 0.5 eV lower.", "As a test of the program alone, VASP made r²SCAN+rVV10 single points on the same structures for 1099 steps of smaller fragments without spin. Its barriers differed from our DFT code's by a mean 0.004 eV (0.6% of their mean size), and by at most 0.03."], "outcome": "The top is a saddle that was converged on DFT's forces, with a negative curvature along its mode. DFT relaxations from its two sides gave the structures before and after it. Those could stop at 0.05 eV/Å, so either may be a shelf and no true minimum.", "top_above_the_reactants_eV": {"rev-vdW-DF2": 1.07, "r²SCAN+rVV10": 1.25, "optB88-vdW": 1.02, "RPBE": 1.09, "range": "0.23 eV, 21% of their mean size (0.23 eV without RPBE)"}, "top_above_the_free_molecule_eV": {"rev-vdW-DF2": 0.35, "r²SCAN+rVV10": 0.44, "optB88-vdW": 0.28, "RPBE": 0.79, "range": "0.51 eV, 110% of their mean size (0.16 eV without RPBE)", "signs": "agree"}, "reaction_energy_eV": {"rev-vdW-DF2": -1.14, "r²SCAN+rVV10": -1.14, "optB88-vdW": -1.24, "RPBE": -1.06, "range": "0.18 eV, 16% of their mean size (0.10 eV without RPBE)", "signs": "agree"}, "rates": {"about": "By transition-state theory, at kT/h over the highest in free energy of the top and the two sides, with no tunnelling, diffusion or count of equivalent paths. Where two fragments meet, a constant is per site, and is to be multiplied by both coverages. The adsorbate's atoms vibrate harmonically on a rigid slab, with imaginary modes and those under 50 cm⁻¹ raised to that, which understates the entropy of what is loosely bound.", "°C": [200, 300, 400], "forward": {"rev-vdW-DF2_zero_point_change_to_the_top_eV": -0.15, "rev-vdW-DF2_prefactor_over_the_top_at_300_°C_per_s": "2.0e+13", "log10_rate_constant_per_s": {"rev-vdW-DF2": [3.4, 5.2, 6.5], "r²SCAN+rVV10": [1.5, 3.6, 5.2], "optB88-vdW": [3.9, 5.6, 6.9], "RPBE": [3.2, 5.0, 6.4], "range": [2.4, 2.0, 1.7], "range_without_RPBE": [2.4, 2.0, 1.7]}}, "backward": {"rev-vdW-DF2_zero_point_change_to_the_top_eV": -0.02, "rev-vdW-DF2_prefactor_over_the_top_at_300_°C_per_s": "1.7e+13", "log10_rate_constant_per_s": {"rev-vdW-DF2": [-10.1, -6.0, -3.1], "r²SCAN+rVV10": [-12.1, -7.6, -4.5], "optB88-vdW": [-10.7, -6.4, -3.5], "RPBE": [-9.5, -5.5, -2.7], "range": [2.6, 2.1, 1.8], "range_without_RPBE": [2.0, 1.6, 1.4]}}, "from_the_gas": {"about": "Of an ideal gas that is trapped at every collision, and then either leaves or takes this step, on 15 sites a nm².", "collisions_per_site_and_s_at_10_Pa": [14000.0, 13000.0, 12000.0], "log10_chance_per_collision": {"rev-vdW-DF2": [-5.6, -4.9, -4.4], "r²SCAN+rVV10": [-6.6, -5.7, -5.1], "optB88-vdW": [-4.8, -4.3, -3.8], "RPBE": [-10.2, -8.7, -7.6], "range": [5.4, 4.4, 3.8], "range_without_RPBE": [1.8, 1.4, 1.3]}}}, "in_rev-vdW-DF2": {"apart": {"CH3OH*": "O to 1 Al", "CH3*": "C to 1 Al", "OH*": "O to 2 Al"}, "along_the_path": {"before": {"eV_against_the_top_on_the_structures_mesh": -1.05, "parting_C1–O5_Å": 1.45, "bonded": "O to 1 Al"}, "top": {"eV_against_the_top_on_the_structures_mesh": 0.0, "parting_C1–O5_Å": 2.02, "bonded": "O to 2 Al"}, "after": {"eV_against_the_top_on_the_structures_mesh": -2.03, "parting_C1–O5_Å": 2.99, "bonded": "C to 2 Al; O to 2 Al"}}, "at_the_top": {"bonds_to_the_slab_Å": {"O5–Al(s)": [2.01, 2.03]}, "own_bonds_Å": {"C1–H2": 1.09, "C1–H3": 1.09, "C1–H4": 1.09, "O5–H6": 0.99}, "bader_charge_e": -0.66, "bader_charges_e": {"C1": 0.01, "H2": 0.05, "H3": 0.06, "H4": 0.05, "O5": -1.37, "H6": 0.54}, "work_function_eV": {"clean": 4.29, "with_it": 3.88}, "moment_of_the_cell_μB": 0.22, "largest_move_of_a_slab_atom_Å": 0.08, "wavenumbers_cm-1": "510i 46 48 64 139 237 291 642 670 732 753 928 1368 1376 3020 3185 3190 3359", "structure_Å": "C1 0.00 0.00 3.17; H2 0.65 0.61 3.80; H3 -0.92 0.45 2.81; H4 0.01 -1.08 3.32; O5 0.97 0.10 1.41; H6 1.93 0.10 1.65; Al(s) 0.72 -1.31 0.01; Al(s) 0.72 1.56 0.01"}}, "notes": ["No barrier was sought between the gas and its adsorbed state."], "doubts": ["Some of these results are doubtful; see the notes after them."], "notes_on_the_results": {"doubts": ["The top has a moment, but r²SCAN+rVV10 would make the whole slab a magnet. So that method ran without spin, and its energy includes rev-vdW-DF2's change with spin, of -0.01 eV.", "The top has a moment in RPBE that differs from rev-vdW-DF2's by over 2 μB, so that energy may include the slab's own magnetism.", "The top had the program's warning on its electronic state: unconfirmed state."]}, "run_times": ["a search for a fragment's poses with the learned potential PET-MAD (90 atoms): 159 s on 16 vCPUs (AMD EPYC).", "a search for a step's saddles with the learned potential PET-MAD (90 atoms): 1,263 s on 16 vCPUs (Intel Xeon).", "rev-vdW-DF2 search for a saddle and its ends in our DFT code, with the learned potential PET-MAD choosing the steps, 3 runs (90 atoms): 627 to 4,222 s each on 16 vCPUs (AMD EPYC).", "rev-vdW-DF2 relaxation of a slab in our DFT code (84 atoms): 24 s on 16 vCPUs (AMD EPYC).", "rev-vdW-DF2 single point on a slab in our DFT code, with a search for lower electronic states, 6 runs (84 to 90 atoms): 22 to 742 s each on 16 vCPUs (AMD EPYC, Intel Xeon).", "r²SCAN+rVV10 single point on a slab in our DFT code, with a search for lower electronic states, 3 runs (84 to 90 atoms): 85 to 431 s each on 16 vCPUs (AMD EPYC, Intel Xeon).", "optB88-vdW single point on a slab in our DFT code, with a search for lower electronic states, 3 runs (84 to 90 atoms): 35 to 765 s each on 16 vCPUs (AMD EPYC).", "RPBE single point on a slab in our DFT code, with a search for lower electronic states, 3 runs (84 to 90 atoms): 26 to 2,520 s each on 16 vCPUs (AMD EPYC, Intel Xeon).", "searches for saddles and their ends with a learned potential, and not DFT (90 atoms): 45 s on one shared H100.", "rev-vdW-DF2 force constants of an adsorbate by finite differences in our DFT code, 2 runs (90 atoms): 1,249 to 2,993 s each on 16 vCPUs (Intel Xeon)."]}